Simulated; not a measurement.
{"material": "amorphous SiO₂/largely crystalline HfO₂ with an oxide layer of Te", "family": "dipole layers between amorphous silica and largely crystalline hafnia", "design": {"dopant": "Te", "codopant": null, "share": 50}, "added_cations_1e14_per_cm2": {"Te": 7.26}, "method": "Learned potentials made this structure. NEP89 quenched the two films, and PET-MAD relaxed them, and then, with every mass set to 25 u, melted the middle of the stack at 5000 K, held it at 3200 K for 4.5 ps, cooled it to 1400 K in 9 ps and then to 100 K, and relaxed it. r²SCAN at 500 eV (PAW, Γ point, dipole correction) then relaxed it for up to 12 steps, towards 0.12 eV/Å. Atoms tagged 0 stayed where the potentials put them, and those tagged 2 moved as one body. The undoped stacks' and crystalline oxides' values were calculated beforehand in the DFT code, with the same PAW files. A threshold shift is the vacuum step of a blank, which is the same stack with a layer of HfO₂, less this stack's.", "check_against_measurements": "This method missed its check: for six elements, differences between mean shifts were 0.32 V off, where 0.25 was allowed and predicting no change gives 0.44. That supports a large change's direction, and not its size. The other quantities are unchecked. No measured shift was compared for Te.", "limits": "There is no silicon channel, gate metal or fixed charge, and the layer was put at the interface by hand. The potentials have no explicit long-range electrostatics. PET-MAD's energies favour large dipoles more than r²SCAN's do, so it probably exaggerates differences between layers. The slab's free faces can set its gap. The melt's height is fixed by an assumed volume for each oxide, which the added thickness mostly repeats.", "note": "This is one small glass. Its step scatters from glass to glass by 0.6 to 1.2 V, depending on the layer, so only the mean of many is a prediction. A state's shares are as the DFT code divides it among the atoms, and another division would give other shares.", "zero_of_the_shifts": "The blank only adds HfO₂ to HfO₂, which should shift nothing, yet its vacuum step lies 0.26 ± 0.05 V from that of the stack with no layer, for an unknown cause. So the zero of these shifts is unsure by about that much, and those from the blank were mostly more negative than the measured ones.", "threshold_shift_of_all_cells_V": {"mean": -0.907, "standard_error": 0.072, "cells": 128, "mean_from_the_stack_with_no_layer": -0.642}, "r2SCAN": {"vacuum_step_hafnia_less_silica_eV": -2.02, "slab_gap_eV": 3.074, "highest_filled_state_shares": {"O": 0.95, "Si": 0.04, "Hf": 0.0, "Te": 0.01}, "lowest_empty_state_shares": {"O": 0.42, "Si": 0.01, "Hf": 0.02, "Te": 0.55}, "threshold_shift_V": 0.45, "largest_force_left_eV_per_angstrom": 0.073, "dopants": {"Te": {"effective_coordination_number": 3.3, "oxygen_bond_angstrom": 1.908, "share_of_its_oxygens_on_Si": 0.44, "share_of_its_oxygens_on_Hf": 0.44}}, "Si_O_Si_bridges": 43, "oxygens_on_one_Si": 11, "O_O_bonds": 0}, "structure_from_the_learned_potentials": {"cell_angstrom": [10.5, 10.5, 30.0], "elements": "O Si Si O O Si Si O O Si O O O O O O Si Si O O O O O Si O O O O O Si O O Si Si Si O O O O O Si O Si O O Si O Si O O O O O O Si Si Si O Si O Si O O O O O Si Si Si O O O O O O O Hf O O Hf Hf O Hf O Hf O O Hf O O O Hf O O Hf O Hf O O Hf O O O O Hf O O O Hf Hf O O O Hf O Hf O Hf O O O Hf O Hf O Hf O O O Hf O O Hf O O Hf O Hf O O O Hf O O Te O O O O Te O Te O Te Te O O O Te O O O O Te O O Te O", "tags": "011101101001001000001100111100000101100011010011010001100011010011011000122121121211212112122221111211222212211222212111211221121211122122112122111111111111111111111111", "positions_angstrom": [[3.617, 1.126, 7.314], [0.66, 9.291, 10.399], [9.208, 2.503, 11.954], [9.447, 2.183, 10.393], [2.63, 7.328, 5.488], [7.158, 6.52, 11.432], [3.15, 2.316, 11.425], [6.095, 4.151, 5.725], [6.801, 5.532, 12.661], [1.507, 3.139, 6.11], [9.418, 0.23, 5.942], [1.91, 8.409, 9.84], [2.141, 4.634, 5.871], [0.182, 6.115, 5.934], [6.228, 2.707, 9.998], [10.441, 2.784, 5.778], [6.279, 2.517, 5.915], [1.749, 6.162, 6.264], [7.219, 9.412, 6.793], [8.988, 1.961, 7.864], [0.9, 9.525, 11.987], [10.039, 3.838, 12.356], [2.459, 2.173, 5.214], [8.832, 9.543, 6.894], [5.988, 6.244, 10.376], [4.414, 8.265, 11.041], [9.946, 8.183, 10.41], [2.718, 6.535, 12.3], [9.32, 8.074, 6.498], [2.61, 7.685, 8.583], [4.846, 8.746, 6.254], [6.202, 2.205, 7.514], [6.778, 5.261, 6.715], [10.291, 0.827, 14.519], [9.443, 6.507, 6.87], [0.405, 0.278, 9.836], [7.552, 2.57, 12.221], [1.699, 2.822, 7.705], [9.465, 6.393, 8.501], [7.808, 2.2, 5.463], [1.993, 10.248, 12.919], [7.158, 8.161, 11.609], [3.26, 8.761, 6.031], [0.631, 5.737, 10.539], [5.09, 1.649, 5.198], [9.194, 1.832, 6.24], [3.016, 1.787, 9.897], [3.744, 7.782, 12.46], [9.324, 9.931, 8.393], [8.597, 6.041, 10.941], [3.969, 6.852, 8.897], [2.619, 8.9, 7.509], [6.53, 4.688, 8.215], [8.118, 0.121, 10.279], [6.158, 2.129, 11.491], [3.077, 2.262, 8.341], [6.088, 8.315, 7.161], [6.265, 6.781, 6.67], [9.812, 6.612, 10.046], [2.303, 3.726, 11.57], [3.602, 1.123, 5.684], [4.67, 2.629, 11.977], [8.343, 5.433, 6.37], [1.749, 6.509, 7.871], [9.66, 1.306, 13.044], [2.576, 1.128, 12.321], [5.746, 3.326, 8.592], [9.407, 0.897, 9.244], [5.115, 7.473, 9.825], [5.972, 8.356, 8.793], [3.092, 10.142, 5.181], [4.138, 3.494, 8.442], [3.133, 9.133, 13.159], [0.286, 7.942, 22.796], [0.335, 9.693, 24.75], [9.626, 9.91, 20.403], [1.701, 9.691, 23.276], [7.076, 4.53, 15.066], [6.719, 4.406, 19.25], [6.949, 2.684, 23.294], [10.37, 8.056, 20.574], [5.538, 0.939, 22.806], [8.019, 2.757, 19.199], [2.585, 9.512, 17.379], [9.541, 4.435, 24.386], [9.31, 7.705, 18.737], [8.393, 9.689, 24.816], [10.494, 4.468, 20.66], [1.332, 4.474, 19.058], [8.061, 4.434, 23.007], [6.596, 7.907, 19.065], [6.949, 6.185, 23.294], [3.136, 9.689, 24.81], [8.395, 6.188, 24.816], [1.7, 2.69, 23.273], [6.949, 0.869, 19.121], [5.53, 8.025, 20.699], [4.585, 2.639, 18.218], [1.303, 8.004, 19.152], [6.953, 9.686, 23.29], [3.672, 7.705, 20.098], [4.662, 10.007, 19.527], [5.579, 2.684, 24.766], [5.534, 4.434, 22.808], [1.699, 6.191, 23.276], [2.815, 7.941, 22.992], [9.281, 6.285, 20.858], [8.064, 7.936, 23.002], [9.539, 7.937, 24.386], [5.429, 4.235, 20.709], [6.55, 9.677, 21.272], [5.535, 7.93, 22.807], [8.394, 2.684, 24.819], [9.542, 0.938, 24.385], [5.58, 6.183, 24.766], [2.649, 9.537, 19.432], [0.284, 4.44, 22.794], [5.669, 0.945, 20.673], [7.849, 9.288, 17.029], [1.372, 6.154, 21.098], [0.337, 2.69, 24.751], [2.771, 2.888, 19.307], [6.81, 2.649, 21.111], [4.282, 4.438, 24.388], [5.579, 9.687, 24.757], [2.43, 6.247, 19.314], [6.417, 6.19, 21.082], [2.818, 0.939, 22.99], [4.991, 7.441, 13.447], [4.283, 7.937, 24.388], [3.788, 4.821, 19.772], [9.458, 2.581, 20.755], [0.248, 1.003, 20.657], [2.814, 4.443, 22.992], [0.335, 6.188, 24.752], [6.206, 9.718, 17.916], [0.289, 0.944, 22.794], [4.284, 0.937, 24.386], [1.557, 9.641, 21.183], [1.938, 0.949, 19.411], [8.066, 0.937, 22.999], [7.942, 6.216, 19.252], [3.137, 2.69, 24.802], [3.137, 6.192, 24.807], [0.227, 3.09, 17.075], [9.767, 7.484, 15.878], [5.053, 8.392, 16.83], [2.012, 2.622, 17.32], [7.756, 5.979, 17.252], [5.801, 5.806, 14.259], [1.499, 2.856, 21.091], [9.674, 8.995, 17.017], [9.19, 4.486, 19.066], [5.587, 2.488, 16.623], [1.15, 5.076, 12.255], [5.54, 0.609, 16.59], [4.257, 2.434, 20.73], [10.466, 2.21, 15.379], [8.542, 5.826, 15.603], [9.441, 10.214, 15.278], [9.876, 1.884, 18.276], [2.919, 6.615, 17.342], [7.199, 7.05, 14.81], [7.694, 9.973, 11.948], [1.28, 0.182, 14.292], [6.04, 0.474, 11.796], [3.288, 8.152, 16.296], [7.35, 2.712, 17.222]]}, "structure_after_r2SCAN": {"cell_angstrom": [10.5, 10.5, 30.0], "elements": "O Si Si O O Si Si O O Si O O O O O O Si Si O O O O O Si O O O O O Si O O Si Si Si O O O O O Si O Si O O Si O Si O O O O O O Si Si Si O Si O Si O O O O O Si Si Si O O O O O O O Hf O O Hf Hf O Hf O Hf O O Hf O O O Hf O O Hf O Hf O O Hf O O O O Hf O O O Hf Hf O O O Hf O Hf O Hf O O O Hf O Hf O Hf O O O Hf O O Hf O O Hf O Hf O O O Hf O O Te O O O O Te O Te O Te Te O O O Te O O O O Te O O Te O", "tags": "011101101001001000001100111100000101100011010011010001100011010011011000122121121211212112122221111211222212211222212111211221121211122122112122111111111111111111111111", "positions_angstrom": [[3.617, 1.126, 7.314], [0.672, 9.356, 10.338], [9.22, 2.612, 11.922], [9.492, 2.207, 10.39], [2.63, 7.328, 5.488], [7.183, 6.636, 11.455], [3.154, 2.4, 11.408], [6.095, 4.151, 5.725], [6.907, 5.767, 12.791], [1.507, 3.139, 6.11], [9.418, 0.23, 5.942], [1.925, 8.438, 9.841], [2.141, 4.634, 5.871], [0.182, 6.115, 5.934], [6.227, 2.696, 9.986], [10.441, 2.784, 5.778], [6.279, 2.517, 5.915], [1.749, 6.162, 6.264], [7.219, 9.412, 6.793], [8.988, 1.961, 7.864], [0.823, 9.684, 11.928], [10.097, 3.924, 12.312], [2.459, 2.173, 5.214], [8.832, 9.543, 6.894], [5.962, 6.299, 10.468], [4.388, 8.365, 11.002], [9.968, 8.239, 10.375], [2.702, 6.678, 12.315], [9.32, 8.074, 6.498], [2.61, 7.685, 8.583], [4.846, 8.746, 6.254], [6.202, 2.205, 7.514], [6.778, 5.261, 6.715], [10.205, 0.993, 14.562], [9.443, 6.507, 6.87], [0.47, 0.329, 9.711], [7.566, 2.737, 12.176], [1.699, 2.822, 7.705], [9.465, 6.393, 8.501], [7.808, 2.2, 5.463], [1.885, 10.41, 12.895], [7.159, 8.276, 11.574], [3.26, 8.761, 6.031], [0.654, 5.814, 10.525], [5.09, 1.649, 5.198], [9.194, 1.832, 6.24], [3.024, 1.798, 9.906], [3.689, 7.958, 12.428], [9.324, 9.931, 8.393], [8.604, 6.129, 10.944], [3.969, 6.852, 8.897], [2.619, 8.9, 7.509], [6.53, 4.688, 8.215], [8.205, 0.145, 10.318], [6.184, 2.187, 11.499], [3.077, 2.262, 8.341], [6.088, 8.315, 7.161], [6.265, 6.781, 6.67], [9.823, 6.667, 10.032], [2.4, 3.87, 11.479], [3.602, 1.123, 5.684], [4.68, 2.646, 11.977], [8.343, 5.433, 6.37], [1.749, 6.509, 7.871], [9.605, 1.451, 13.081], [2.448, 1.332, 12.374], [5.746, 3.326, 8.592], [9.435, 0.922, 9.224], [5.098, 7.505, 9.835], [5.972, 8.356, 8.793], [3.092, 10.142, 5.181], [4.138, 3.494, 8.442], [3.052, 9.313, 13.091], [-0.095, 8.354, 22.946], [-0.046, 10.106, 24.901], [9.264, 10.3, 20.616], [1.319, 10.104, 23.426], [6.849, 4.841, 15.274], [6.354, 4.799, 19.405], [6.568, 3.097, 23.444], [10.014, 8.441, 20.734], [5.157, 1.352, 22.956], [7.659, 3.17, 19.326], [2.228, 9.885, 17.498], [9.16, 4.848, 24.536], [8.93, 8.134, 18.934], [8.012, 10.102, 24.966], [10.134, 4.871, 20.791], [0.974, 4.886, 19.203], [7.68, 4.847, 23.158], [6.242, 8.339, 19.224], [6.568, 6.598, 23.444], [2.755, 10.102, 24.96], [8.014, 6.601, 24.966], [1.319, 3.103, 23.423], [6.584, 1.258, 19.27], [5.156, 8.447, 20.842], [4.228, 3.017, 18.371], [0.935, 8.402, 19.289], [6.571, 10.099, 23.44], [3.302, 8.116, 20.23], [4.297, 10.408, 19.685], [5.198, 3.097, 24.917], [5.153, 4.847, 22.958], [1.318, 6.604, 23.426], [2.434, 8.354, 23.142], [8.914, 6.665, 21.026], [7.683, 8.349, 23.153], [9.158, 8.35, 24.536], [5.063, 4.646, 20.858], [6.175, 10.092, 21.426], [5.154, 8.343, 22.957], [8.013, 3.097, 24.97], [9.16, 1.351, 24.535], [5.199, 6.596, 24.917], [2.284, 9.934, 19.555], [-0.097, 4.853, 22.944], [5.304, 1.354, 20.817], [7.528, 9.75, 17.124], [1.007, 6.574, 21.238], [-0.045, 3.103, 24.902], [2.401, 3.298, 19.462], [6.45, 3.053, 21.252], [3.901, 4.851, 24.538], [5.198, 10.1, 24.907], [2.068, 6.651, 19.442], [6.042, 6.607, 21.224], [2.437, 1.352, 23.14], [4.934, 7.687, 13.443], [3.902, 8.35, 24.538], [3.429, 5.231, 19.913], [9.115, 2.96, 20.842], [-0.101, 1.38, 20.818], [2.432, 4.856, 23.142], [-0.046, 6.601, 24.902], [5.882, 10.126, 18.058], [-0.092, 1.357, 22.944], [3.903, 1.35, 24.537], [1.215, 10.044, 21.326], [1.575, 1.348, 19.562], [7.685, 1.35, 23.15], [7.574, 6.635, 19.417], [2.756, 3.103, 24.953], [2.756, 6.604, 24.957], [-0.104, 3.338, 17.085], [9.463, 7.845, 16.155], [4.69, 8.802, 17.018], [1.674, 3.012, 17.476], [7.345, 6.408, 17.428], [5.684, 6.037, 14.222], [1.136, 3.26, 21.246], [9.343, 9.41, 17.176], [8.83, 4.895, 19.196], [5.206, 2.875, 16.779], [1.201, 5.144, 12.209], [5.171, 1.009, 16.74], [3.894, 2.849, 20.873], [10.443, 2.363, 15.434], [8.24, 6.175, 15.855], [9.285, 10.463, 15.366], [9.5, 2.23, 18.322], [2.583, 7.031, 17.474], [6.969, 7.326, 14.926], [7.768, 10.032, 11.981], [1.148, 0.259, 14.293], [6.144, 0.547, 11.845], [2.962, 8.548, 16.423], [6.96, 3.084, 17.381]]}, "run_times": ["melt and quench of 2 cells with the learned potential PET-MAD, 64 runs (168 atoms): 2,813 to 6,024 s each on 4 vCPUs (AMD EPYC, Intel Xeon).", "r²SCAN relaxation, 128 runs (168 atoms): 122 to 810 s each on 16 vCPUs (AMD EPYC, Intel Xeon).", "HSE06 single point, 4 runs (168 atoms): 427 to 714 s each on 16 vCPUs (AMD EPYC, Intel Xeon)."]}